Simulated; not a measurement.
{"material": "amorphous Al₄₇Hf₂₇Y₂₀Sc₆ oxide", "family": "amorphous high-κ oxides", "design": {"base": "Al", "second": "Y", "second_percent": 20, "third": "Hf", "third_percent": 27, "fourth": "Sc", "fourth_percent": 6, "nitrogen": 0}, "nominal_atomic_percent": {"Al": 17.84, "Hf": 10.25, "O": 62.05, "Sc": 2.28, "Y": 7.59}, "method": "The learned potential PET-MAD-S 1.6 cooled 6 melts of about 101 atoms (starting temperature 4000 to 4400 K) at 89 to 98 K/ps, with its pressure corrected to DFT's, to 45% of their starting temperature, and then to 300 K in a few ps. r²SCAN+rVV10 then relaxed each glass's atoms and volume at 0 K. Springs kept the hot anions from pairing. So fast a quench leaves more disorder than a real glass has, and the composition may really crystallise or unmix. VASP then calculated the cells in r²SCAN+rVV10 at one k-point, without spin. A cell counts as relaxed if no force is over 0.15 eV/Å. A learned potential proposes how the ions follow a strain or a field, and directions in which it slides are pinned. That can leave one cell's modulus a fifth too high. The moduli are Voigt's averages, an upper bound. Neighbours are counted within 1.32 times the cation's usual distance to its three nearest anions, and their means are over the cations. The mean bond length averages each kind of bond's median. The formation energy is from the elements' crystals and molecules, whose runs had their own cutoff and k-meshes, with no correction. The electrons' responses are plain r²SCAN's. The spectrum is of independent electrons on a finer mesh, with the empty bands raised by HSE06's shift. Tauc's line is fitted where α is 30,000 to 200,000 per cm, and no gap is given where it ends well below the cells' lowest transitions. The index is at 633 nm, from ε∞ in a finite field, with that spectrum's dispersion.", "check_against_measurements": {"summary": "Against measurements on dense films and bulk glasses of oxides and oxynitrides, this method's mean error, and its root-mean-square error in a change, were: density 1% low and 5% (45 cases); Young's modulus 18% low and 21% (29 cases); index 1% high and 3% (34 cases); dielectric constant κ 3% low and 37% (76 cases); Tauc gap 13% low and 23% (31 cases, and 1 with no value). Over amorphous materials of all sorts, they were 1% high and 2% for 50 bond lengths, and 1% high and 13% for 53 coordination numbers. No formation energy or thermal conductivity was compared.", "properties": {"density": {"bar": "met", "least_change_taken_as_resolved": "12%"}, "Young's modulus": {"bar": "missed, with an error in a change of 21% (23% among films), against a bar of 11% and 64% for predicting no change", "least_change_taken_as_resolved": "26%"}, "refractive index": {"bar": "missed, with an error in a change of 4.1% among films, against a bar of 3.5% and 19% for predicting no change", "least_change_taken_as_resolved": "7%"}, "dielectric constant κ": {"bar": "missed, with an error in a change of 37% (45% among films), against a bar of 15% and 90% for predicting no change", "least_change_taken_as_resolved": "57%"}, "Tauc gap": {"bar": "missed, with an error in a change of 23%, against a bar of 9% and 39% for predicting no change", "least_change_taken_as_resolved": "26%"}, "mean bond length": {"bar": "missed, with an error in a change of 2.7% among films, against a bar of 2% and 22% for predicting no change", "least_change_taken_as_resolved": "4%"}, "mean coordination number": {"bar": "missed, with an error in a change of 13% (15% among films), against a bar of 10% and 69% for predicting no change", "least_change_taken_as_resolved": "17%"}}}, "density_g_per_cm3": {"mean": 5.581, "standard_error": 0.07, "cells": 6}, "youngs_modulus_gpa": {"mean": 140.656, "standard_error": 4.611, "cells": 6}, "refractive_index": {"mean": 1.89, "standard_error": 0.011, "cells": 4}, "static_dielectric_constant": {"mean": 15.719, "standard_error": 1.804, "cells": 4}, "tauc_gap_ev": {"mean": 5.728, "standard_error": 0.053, "cells": 4}, "mean_coordination": {"mean": 5.474, "standard_error": 0.077, "cells": 6}, "mean_bond_length_angstrom": {"mean": 2.039, "standard_error": 0.004, "cells": 6}, "formation_energy_ev_per_atom": {"mean": -3.541, "standard_error": 0.006, "cells": 6}, "reuss_lower_bound_on_youngs_modulus_gpa": 125.713, "neighbours": {"Al": {"O": {"number": 4.426, "median_distance_angstrom": 1.791}}, "Hf": {"O": {"number": 6.274, "median_distance_angstrom": 2.103}}, "O": {"Al": {"number": 1.271, "median_distance_angstrom": 1.791}, "Hf": {"number": 1.035, "median_distance_angstrom": 2.103}, "Sc": {"number": 0.221, "median_distance_angstrom": 2.113}, "Y": {"number": 0.822, "median_distance_angstrom": 2.324}}, "Sc": {"O": {"number": 5.929, "median_distance_angstrom": 2.113}}, "Y": {"O": {"number": 6.717, "median_distance_angstrom": 2.324}}}, "spectrum": {"note": "Near and below the gap it includes the defect states that so fast a quench leaves.", "photon_energy_ev": [4.7, 5.2, 5.7, 6.2, 6.7, 7.2, 7.7, 8.2, 8.7], "epsilon_2": [0.0, 0.0, 0.03, 0.215, 0.758, 1.646, 2.673, 3.446, 3.863]}, "notes_on_the_results": {"remarks": ["HSE06's highest filled and lowest empty levels at Γ, which may be a defect's, lie 5.27, 5.63, 5.55, 5.64 eV apart in the cells. It puts the six levels on each side of the gap 1.18 eV further apart, on average, than r²SCAN does.", "Tauc's line is fitted to the cells' mean r²SCAN spectrum of independent electrons, raised by that much, where α is 30,000 to 200,000 cm⁻¹. α first reaches 10,000 cm⁻¹ at 5.90 eV and 100,000 cm⁻¹ at 6.70 eV.", "The cells' own indices are 1.899, 1.909, 1.892, 1.859, and those cells' mean density is 5.597 g/cm³."]}, "run_times": ["melt and quench on the learned potential PET-MAD-S 1.6 (with VASP's single points, to correct its pressure), 6 runs (100 to 103 atoms): 7,371 to 8,116 s each on 4 vCPUs (AMD EPYC).", "r²SCAN+rVV10 relaxation in VASP, 6 runs (100 to 103 atoms): 302 to 1,085 s each on 16 vCPUs (AMD EPYC, Intel Xeon).", "r²SCAN response to a field in VASP, 4 runs (100 to 103 atoms): 1,606 to 1,889 s each on 16 vCPUs (AMD EPYC).", "r²SCAN+rVV10 force constants in VASP, 4 runs (100 to 103 atoms): 508 to 1,354 s each on 16 vCPUs (AMD EPYC).", "r²SCAN+rVV10 elastic constants in VASP, 6 runs (100 to 103 atoms): 938 to 1,410 s each on 16 vCPUs (AMD EPYC).", "HSE06 levels in VASP, 4 runs (100 to 103 atoms): 232 to 280 s each on 16 vCPUs (AMD EPYC).", "r²SCAN optical spectrum in VASP, 4 runs (100 to 103 atoms): 796 to 813 s each on 16 vCPUs (AMD EPYC)."]}